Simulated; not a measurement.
{"formula": "Ba8NSe3S3", "space_group": "R-3m", "property": "magnetic moments under pressure", "method": {"name": "r²SCAN+rVV10, from cells of slightly less and more volume with the shape and atoms relaxed, at 0 K", "program": "dft", "known_error": "In our tests of r²SCAN on three strongly magnetic metals, the net moment's fall with pressure was within 12% of the measured one in two of them, but three times too small in YFe₂, and in 29 crystals whose d ln m/d ln V was 1 or more, another meta-GGA found no magnetic order in half, and typically differed by a factor of two in the rest."}, "notes": ["The remaining notes are on the crystal's structure and ground state.", "r²SCAN+rVV10 can give a metal moments that are too large, or that the real one lacks, and can choose the wrong order."], "caution": "The crystal's structure or ground state is in some doubt; see the notes after the results.", "values": {"log_moment_slope_with_log_volume": 0.45, "hydrostatic_bulk_modulus_GPa": 40.0}, "structure": {"cell": {"a": 9.058, "c": 22.433}, "sites": [["Ba", "6c", 0, 0, 0.2528], ["Ba", "18h", 0.1517, 0.8483, 0.0732], ["N", "3a", 0, 0, 0], ["Se", "9d", 0.5, 0, 0.5], ["S", "9e", 0.5, 0, 0]], "relaxed_in": "r²SCAN+rVV10", "starting_structure": "a calculated one from the Alexandria database"}, "ground_state": {"method": "r²SCAN+rVV10", "program": "dft", "energy_above_hull_meV_per_atom": 49, "magnetic_order": "ferromagnetic", "kind_of_order_is_decided_in_this_method": false}, "notes_on_the_results": {"notes": ["With 2% less and more volume (steps of 0.02 in ln V), and the shape and atoms relaxed, in the same magnetic order, the pressure changes by +0.84 and −0.77 GPa, which is a bulk modulus of 40.0 GPa. Each 1% of volume changes a by 0.34% and c by 0.32%.", "The integral of the spin density's size, which is 0.07 μB per atom, changes by −1.05% when squeezed and by +0.73% when stretched, so d ln m/d ln V is 0.45. The net moment changes by −0.010 and +0.007 μB per formula unit.", "The remaining notes are on the crystal's structure and ground state.", "The magnetic order is undecided, since a rougher run with opposed spins, which are slight within the atomic spheres, ended near or below parallel spins and wasn't followed up.", "The ground state's bands, in r²SCAN+rVV10, touch or overlap only slightly, and that functional can close a real gap."]}, "run_times": {"this_property": ["r²SCAN+rVV10 relaxation in a fixed cell, 5 runs (15 atoms, 6×6×6 k-mesh, spin-polarised): from 35 s to 2.4 min (both of those: 3 steps) on 16 vCPUs, summing to 5.8 min."]}}